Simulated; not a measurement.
{"formula": "Fe3Sn", "space_group": "P6_3/mmc", "property": "dilute substitutional solute", "of": {"solute": "Al"}, "method": {"name": "r²SCAN supercell, relaxed in a fixed cell and corrected for its strain", "program": "dft", "known_error": "In pure non-magnetic metals, plain r²SCAN missed 22 measured heats of solution by 0.13 eV on average and up to 0.5, 32 changes of volume by 0.6 Å³ and up to 3.8, with transition metals' the worst, and 18 bindings with a vacancy by 0.07 eV and up to 0.2, and all three heats at saturation were 0.3 to 0.7 eV too high; no compound was checked; no magnet was checked in this functional."}, "notes": ["One atom of Al took the place of one of Sn or Fe in a ferromagnetic supercell of 48 atoms that repeats every 9.5 Å, and the atoms were relaxed in the fixed cell. Each of two unlike sites was calculated.", "The values leave out spin–orbit coupling.", "The remaining notes are on the crystal's structure and ground state.", "r²SCAN puts the magnetic metals Cr, Fe and Co too low in energy beside many of their compounds, so one that has been made can seem unstable, most of all where that element is among its competing phases. r²SCAN puts grey tin, the reference for Sn, about 0.1 eV per atom too far below white tin, the metal (against the real difference in Mehl et al., arXiv:2010.07168). So a metal's formation energy can be about 0.1 eV too high for each Sn atom, as our fit to measured intermetallics also finds, with a wide scatter. That changes its energy above the hull only where elemental Sn is a competing phase.", "r²SCAN can give a metal moments that are too large, or that the real one lacks, and can choose the wrong order."], "values": {"replaces": "Sn", "heat_of_solution_from_its_element_eV": -0.62, "chemical_potential_of_the_replaced_atom_for_that_heat_from_its_element_eV": 0.0, "heat_of_solution_at_saturation_eV": 0.2, "change_of_volume_Å3_per_solute_atom": -6.2, "solute_moment_μB": -0.1}, "structure": {"cell": {"a": 5.484, "c": 4.351}, "sites": [["Fe", "6h", 0.8493, 0.6986, 0.25], ["Sn", "2c", "1/3", "2/3", 0.25]], "relaxed_in": "r²SCAN", "starting_structure": "a measured one from the Crystallography Open Database"}, "ground_state": {"method": "r²SCAN", "program": "dft", "energy_above_hull_meV_per_atom": 64, "magnetic_order": "ferromagnetic"}, "notes_on_the_results": {"notes": ["Its heat of solution on Sn is −0.62 eV, counted from fcc Al (space group Fm-3m), so dissolving it gives off heat. By these energies the host lies above a mixture of other phases, and so can't grow in equilibrium. The conditions that those would set stand in for its growth, with a chemical potential, counted from the element at 0 K, of 0.00 eV for Sn. The heat would be 0.12 eV on Fe. At saturation the heat on Sn is 0.20 eV, with chemical potentials, counted from the elements at 0 K, of −0.83 eV for Al and 0.00 eV for Sn, in equilibrium with elemental Fe, elemental Sn and solid Fe₅Al (structure by analogy). That heat depends on how stable solid Fe₅Al really is, for which only a predicted structure was used. The higher the heat at saturation, the less dissolves. The host lies 64 meV per atom above its competing phases of other formulas, and is taken as level with them for the chemical potentials, which is a convention: setting them by the host and some of those phases could move a heat by many times that much.", "With the Al on Sn, relaxing moves the nearest atoms: 12 Fe by 0.08 Å inwards. The Al stays on the site, and as nearest neighbours has 12 Fe at 2.67 to 2.70 Å. By the cell's stress and the host's bulk modulus, each atom of Al would shrink the crystal by 6.2 Å³, or 44% of a mean atom's volume. For the fixed cell's strain, 0.01 eV has been taken off its energy there. The Al has a moment of 0.15 μB, against the host's. It changes the crystal's net moment by +0.31 μB.", "On Fe the Al would change the volume by +3.3 Å³, has next to no moment, and has 8 Fe at 2.57 to 2.91 Å and 4 Sn at 2.81 Å.", "No site between the atoms was calculated. Each cell was relaxed again after the Al had been pushed 0.3 Å off its place, so that no symmetry could hold it. That gained no more than 0.02 eV. A lower form may still have been missed. Zero-point motion and the entropy of vibrations are left out."]}, "run_times": {"this_property": ["Choice of a supercell: 3 s on 16 vCPUs (Intel Xeon).", "r²SCAN single point (8 atoms, 1,296 k-points, spin-polarised): 47 s on 4 vCPUs (AMD EPYC).", "r²SCAN single point, 2 runs (8 atoms, 1,296 k-points, spin-polarised): 48 to 52 s each on 4 vCPUs (AMD EPYC).", "r²SCAN single point, 2 runs (48 atoms, 6×6×6 k-mesh, spin-polarised): 3.6 to 6.0 min each on 16 vCPUs (AMD EPYC).", "r²SCAN relaxation in a fixed cell, 6 runs (48 atoms, 25 k-points, spin-polarised): from 73 s (6 steps) to 2.7 min (5 steps) on 16 vCPUs (AMD EPYC), summing to 10 min.", "Together these used 5.5 vCPU-hours.", "Its runs, timed or not, include those on the perfect crystal, but not any shared ones behind its elements' energies and its competing phases."]}}